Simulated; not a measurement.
{"formula": "NaHgBF4", "space_group": "C2/m", "property": "relaxed structure and formation energy", "method": {"name": "r²SCAN", "program": "our DFT code", "known_error": "On oxides and halides in our tests, it missed measured formation enthalpies by 0.07 eV per atom and volumes by 1% on average. Its competing phases and elements may have used any of our builds. Put on one zero, their energies agreed within 0.13 meV per atom in nine of ten, but about one magnetic run in fifty ended in another state."}, "notes": ["A learned potential took the relaxation's first steps, and DFT finished it. No distortion of lower symmetry was looked for, except any that an order of spins or orbitals brings, so the crystal may be unstable against one.", "The values with spin–orbit coupling rest on a further run, with no atom moved. All the others leave it out. In our tests on six compounds, our DFT code and VASP differed by 0.01 eV per atom on average in the coupling's effect on the formation energy.", "The hull is built from a list of measured and predicted phases of these elements, in the same method. Most of those were relaxed by a learned potential and then loosely by DFT, which in a few left the potential's cell as it was.", "A label such as F1 counts that element's sites, in the structure's order.", "Our list of phases has no other structure of this formula, so none was compared.", "The gap of a halide in r²SCAN is typically 25 to 35% too narrow, by our tests.", "With spin–orbit coupling a gap in r²SCAN is usually too narrow, so it needn't be nearer the real one than the gap without."], "values": {"formation_energy_eV_per_atom": -2.648, "energy_above_hull_meV_per_atom": 76, "cohesive_energy_eV_per_atom": 4.25, "band_gap_eV": 2.72, "gap_is_direct": false, "least_direct_gap_eV": 2.77, "density_g_per_cm3": 4.71, "volume_Å3_per_atom": 15.65, "magnetic_order": "none", "formation_energy_with_spin_orbit_eV_per_atom": -2.638, "band_gap_with_spin_orbit_eV": 2.53, "least_direct_gap_with_spin_orbit_eV": 2.57, "dimensions_of_bonding": 3, "is_polar": false, "nearest_neighbours_Å": {"B–F": 1.39, "Na–F": 2.23, "Hg–Hg": 3.15}, "neighbours": {"Na": "6 F at 2.23 to 2.45 Å", "Hg": "2 Hg at 3.15 and 3.34 Å (159° apart)", "B": "4 F (2 at 1.39 and 2 at 1.42 Å)", "F1": "1 B at 1.39 Å and 1 Na at 2.32 Å", "F2": "1 B at 1.39 Å and 1 Na at 2.23 Å", "F3": "1 B at 1.42 Å and 2 Na at 2.42 and 2.45 Å"}, "shortest_distances_of_other_pairs_Å": {"Na–Hg": 3.6, "Na–Na": 3.94}, "lowest_mixture_of_other_formulas": [{"formula": "NaBF4", "space_group": "Cmcm", "share_of_atoms": 0.857, "formation_energy_eV_per_atom": -3.178, "structure_is_from": "the Materials Project"}, {"formula": "Hg", "share_of_atoms": 0.143}], "energy_above_that_mixture_meV_per_atom": 76}, "structure": {"cell": {"a": 10.886, "b": 6.417, "c": 6.381, "beta": 100.55}, "sites": [["Na", "4i", 0.2043, 0, 0.3242], ["Hg", "4i", 0.4725, 0, 0.7493], ["B", "4i", 0.142, 0, 0.7604], ["F", "4i", 0.0125, 0, 0.7408], ["F", "4i", 0.1993, 0, 0.9734], ["F", "8j", 0.1806, 0.1766, 0.6555]], "relaxed_in": "r²SCAN", "before_relaxation": {"source": "a calculated one from the Alexandria database", "space_group": "C2/m", "cell": {"a": 11.178, "b": 6.588, "c": 6.534, "beta": 100.13}, "sites": [["Na", "4i", 0.1995, 0, 0.3194], ["Hg", "4i", 0.4735, 0, 0.7495], ["B", "4i", 0.1441, 0, 0.7619], ["F", "4i", 0.0166, 0, 0.7436], ["F", "4i", 0.1998, 0, 0.9722], ["F", "8j", 0.1824, 0.174, 0.6583]]}}, "notes_on_the_results": {"notes": ["Through its 6 F, Na shares edges with 2 Na and 1 B, and corners with 4 B. Through its 4 F, B shares an edge with 1 Na, and corners with 4 Na. That count leaves out Hg.", "The formation energy is relative to bcc Na, solid Hg, α-rhombohedral B and F₂ molecules.", "No moments survive from a start with parallel spins.", "The band gap is indirect, from a point near k = (0, 0.58, 0) to Γ. The least direct gap lies at a point near k = (0, 0.5, 0). Here k is in the reciprocal axes of the conventional cell."]}, "run_times": {"relaxation_and_ground_state": ["The learned potential PET-MAD, first guess at the structure, which DFT may not use (14 atoms): 14 s on 4 vCPUs (AMD EPYC).", "Our DFT code, r²SCAN single point, 2 runs (14 atoms): 9 s (30 k-points) and 14 s (48 k-points, spin-polarised) on 4 vCPUs (Intel Xeon).", "Our DFT code, r²SCAN relaxation, 2 runs (14 atoms): 9 s (48 k-points, 7 steps) and 21 s (180 k-points, 2 steps) on 16 vCPUs (Intel Xeon).", "Our DFT code, r²SCAN single point with band energies (14 atoms, 48 k-points, bands at 99 k-points): 11 s on 16 vCPUs (Intel Xeon).", "Our DFT code, r²SCAN single point with band energies (14 atoms, 48 k-points, bands at 15 k-points): 16 s on 4 vCPUs (Intel Xeon).", "Our DFT code, r²SCAN+SOC single point with band energies, 2 runs (14 atoms, 30 k-points): 8 s (bands at 12 k-points) and 14 s (with a search for the band edges over many further k-points) on 16 vCPUs (Intel Xeon).", "Together these used 20 vCPU-minutes."]}}